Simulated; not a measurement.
{"formula": "BaZrO3", "space_group": "Pm-3m", "property": "relaxed structure and ground state", "method": {"name": "RPBE", "program": "dft", "in_general": "The crystal is relaxed with density functional theory in a plane-wave PAW code, using RPBE, a GGA functional, with spin. DFT starts from a learned potential's guess (PET-MAD or PET-OMat) where that lies near the starting structure, and from the starting structure too where the guess goes far. A few collinear magnetic orders are tried wherever a moment survives, and the relaxation keeps the starting symmetry unless such an order lowers it. All this is at 0 K, for perfectly ordered crystals, without zero-point energy, spin–orbit coupling, a Hubbard U or long-range dispersion forces."}, "structure": {"cell": {"a": 4.261}, "sites": [["Ba", "1a", 0, 0, 0], ["Zr", "1b", 0.5, 0.5, 0.5], ["O", "3c", 0, 0.5, 0.5]], "relaxed_in": "RPBE", "starting_structure": "a measured one from the Crystallography Open Database", "before_relaxation": {"space_group": "Pm-3m", "cell": {"a": 4.191}, "sites": [["Ba", "1a", 0, 0, 0], ["Zr", "1b", 0.5, 0.5, 0.5], ["O", "3c", 0, 0.5, 0.5]]}}, "values": {"volume_Å3_per_atom": 15.47, "density_g_per_cm3": 5.94, "formation_energy_eV_per_atom": -3.098, "band_gap_eV": 3.17, "least_direct_gap_eV": 3.42, "magnetic_order": "none"}, "measured": ["Measured at an unlisted temperature: a = 4.191 Å (Levin et al., Journal of Solid State Chemistry 175, 170, 2003; COD 1532743). The relaxed volume is 5.1% larger."], "notes_on_the_results": {"notes": ["Relaxed BaZrO₃: space group Pm-3m, 5 atoms in the primitive cell, 15.47 Å³ per atom, 5.94 g/cm³", "Neighbours: Ba has 12 O at 3.01 Å [BaO₁₂ cuboctahedron]. Zr has 6 O at 2.13 Å [ZrO₆ octahedron]. O has 2 Zr at 2.13 Å (180° apart) and 4 Ba at 3.01 Å. The shortest Ba–Zr distance is 3.69 Å.", "Formation energy: −3.098 eV per atom, from bcc Ba (space group Im-3m), hcp Zr (space group P6_3/mmc) and O₂ molecules.", "Magnetism: no moments survive from a start with parallel spins.", "Band gap (RPBE): 3.17 eV, indirect, from R to Γ. The least direct gap is 3.42 eV, at Γ."]}, "run_times": {"this_calculation": ["RPBE single point, 2 runs (5 atoms): 2 s (500 k-points) and 3 s (128 k-points, spin-polarised) on 4 vCPUs (Intel Xeon).", "RPBE relaxation (5 atoms, 128 k-points, 5 steps): 4 s on 4 vCPUs (Intel Xeon).", "RPBE single point with band energies, 2 runs (5 atoms, 108 k-points): 2 s (bands at 49 k-points) and 5 s (bands at 4 k-points) on 4 vCPUs (Intel Xeon).", "Together these used 64 vCPU-seconds."]}}